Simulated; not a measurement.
{"formula": "Y2Ni2O7", "space_group": "Fd-3m", "property": "refractive index and optical absorption", "method": {"name": "r²SCAN+U by independent particles, moved to HSE06's gap, without excitons, local fields, phonons or spin–orbit coupling", "program": "dft", "known_error": "In our tests on 54 crystals with direct gaps over 1.2 eV, it missed the refractive index measured below the gap by 3% on average, while Abbe numbers were about a quarter too high, and absorption near the edge was often only half the measured."}, "notes": ["The onsets share the error of HSE06's gap. In our tests on eight compounds of Cr, Fe, Co or Ni without moments, HSE06's gap was always wider than the measured one, by 0.5 to 2.3 eV, about as much as it lay above plain r²SCAN's.", "The remaining notes are on the crystal's structure and ground state.", "In a compound of low-spin Fe, Co or Ni without moments, the gap in r²SCAN+U can be too wide as well as too narrow."], "caution": "Some of these results are doubtful; see the notes after them.", "values": {"refractive_index_at_long_wavelengths": 2.95, "electronic_permittivity": 8.69, "refractive_index_at_589_nm": 3.93, "abbe_number": null, "onset_of_direct_absorption_at_1_per_μm_eV": 1.83, "onset_above_band_gap_eV": 0.01, "onset_of_direct_absorption_at_10_per_μm_eV": 2.25, "direct_absorption_at_589_nm_per_μm": 7.9, "efficiency_of_an_ideal_solar_cell_0.5_μm_thick_by_direct_absorption_percent": 26.1}, "structure": {"origin_choice": 2, "cell": {"a": 9.81}, "sites": [["Y", "16c", 0, 0, 0], ["Ni", "16d", 0.5, 0.5, 0.5], ["O", "8a", 0.125, 0.125, 0.125], ["O", "48f", 0.4216, 0.125, 0.125]], "relaxed_in": "r²SCAN+U (U = 2.4 eV on Ni)", "starting_structure": "a calculated one from the Alexandria database"}, "ground_state": {"method": "r²SCAN+U", "program": "dft", "energy_above_hull_meV_per_atom": 66, "magnetic_order": "none"}, "notes_on_the_results": {"notes": ["Every transition is moved up by 0.78 eV, which makes the least direct gap 1.82 eV, as in HSE06. That is also its band gap.", "The transition across r²SCAN+U's least direct gap, at Γ, is weak: its Kane energy 2|p|²/m is 0.27 eV, as a mean over polarisations. Several states lie at each end, and the Kane energy is summed over those at one end. The first transition at that point whose mean Kane energy is 1 eV or more lies 0.46 eV higher.", "Up to 9 eV, the mean ε₂, smoothed, has peaks of 13 at 2.7 eV, 10 at 3.5 eV and 2.4 at 8.7 eV.", "Light of 589 nm lies above the direct gap, so the index there is the real part of a complex one, which we haven't tested and which can change fast with the wavelength. The index rises by 0.0303 from 656 to 486 nm, for an Abbe number of 97.0, which doesn't count, since the crystal absorbs at or near those wavelengths.", "Sunlight (AM1.5G) offers 19.2 mA/cm² above the band gap of 1.82 eV, of which a film 500 nm thick on a mirror, with no reflection at its front, absorbs 18.7. With only the radiative loss of a perfect absorber with that gap, a film's efficiency would be 26.1%.", "If this gap lies between the filled and the empty d levels of Ni, HSE06 may overstate it, since in pyrite it sets such levels over 1 eV farther apart than GW does (Zhang and Jiang, 2021, Front. Chem. 9, 747972). The onsets would then be too high, and the index too low."]}, "run_times": {"this_property": ["HSE06 single point (22 atoms, 4×4×4 k-mesh): 24 s on 16 vCPUs (AMD EPYC).", "r²SCAN+U single point with independent-particle optics, 2 runs (22 atoms, 6×6×6 k-mesh): 25 s (1 k-point for the optics, 68 empty bands) and 4.3 min (96 empty bands) on 4 vCPUs (AMD EPYC).", "Together these used 25 vCPU-minutes."]}}